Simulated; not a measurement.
{"formula": "Ac3CuMn2O9", "space_group": "P-3m1", "property": "magnetic ground state among collinear orders", "method": {"name": "r²SCAN+U (U = 3 eV on Cu and 1.7 eV on Mn)", "program": "dft", "known_error": "On oxides and halides with a U in our tests, it told rightly whether a magnet has a net moment or is an antiferromagnet in 158 of 184, missed measured ordered moments by 0.3 μB on average, and gave an order to 10 of 11 that really have none."}, "notes": ["The moments are spins alone, and a site's is that within a sphere whose radius is about 0.4 of its atom's shortest bond.", "A label such as O2 counts that element's sites, in the structure's order.", "The values with spin–orbit coupling rest on a further run, with no atom moved and the spins started along c. All the others leave it out.", "The polarisation is averaged over about 0.1 eV."], "caution": "Some of these results are doubtful; see the notes after them.", "structure": {"cell": {"a": 5.573, "c": 6.837}, "sites": [["Cu", "1a", 0, 0, 0], ["Mn", "2d", "1/3", "2/3", 0.3329], ["Ac", "1b", 0, 0, 0.5], ["Ac", "2d", "1/3", "2/3", 0.8388], ["O", "3f", 0.5, 0, 0.5], ["O", "6i", 0.1725, 0.8275, 0.1748]], "relaxed_in": "r²SCAN+U (U = 3 eV on Cu and 1.7 eV on Mn)", "starting_structure": "a calculated one from the Alexandria database"}, "values": {"magnetic_order": "ferrimagnetic", "kind_of_order_is_decided_in_this_method": true, "net_moment_μB_per_formula_unit": 6.0, "magnetisation_T": 0.38, "site_moments_μB": {"Cu": -0.49, "Mn": 2.93, "O2": -0.06}, "spin_polarisation_at_fermi_level_percent": 100, "whole_band_gap_of_the_insulating_spin_eV": 3.17, "with_spin_orbit": {"sizes_of_spin_moments_μB": {"Cu": 0.48, "Mn": 2.93}, "net_spin_moment_μB_per_formula_unit": 6.0}, "without_it_on_the_same_k_points": {"sizes_of_spin_moments_μB": {"Cu": 0.49, "Mn": 2.93}, "net_spin_moment_μB_per_formula_unit": 6.0}, "list_of_orders": [{"order": "parallel spins on Mn with Cu opposed", "energy_meV_per_magnetic_atom": 0}, {"order": "spins opposed in 1/3 of the Mn–Mn pairs at 3.95 Å and 2/3 at 5.57 Å (0.3 μB on Cu)", "energy_meV_per_magnetic_atom": 21}, {"order": "spins opposed in none of the Mn–Mn pairs at 3.95 Å and 1/3 at 5.57 Å (no moment on Cu)", "energy_meV_per_magnetic_atom": 26}, {"order": "spins opposed in 1/3 of the Mn–Mn pairs at 3.95 Å and 4/9 at 5.57 Å (0.2 μB on Cu)", "energy_meV_per_magnetic_atom": 31}, {"order": "spins opposed in all of the Mn–Mn pairs at 3.95 Å and 1/3 at 5.57 Å (no moment on Cu)", "energy_meV_per_magnetic_atom": 53}]}, "ground_state": {"method": "r²SCAN+U", "program": "dft", "energy_above_hull_meV_per_atom": 3}, "notes_on_the_results": {"notes": ["By their coarse meshes of k-points, the list's energies can be several meV off.", "The pairs that O bridges at over 140° are Cu–O–Mn at 3.94 Å (179°), all opposed; and Mn–O–Mn at 3.95 Å (180°), all parallel.", "This is the lowest state found from 11 collinear starts. The list's distances and energies, per Mn, are from rougher runs with fewer k-points, on the structure relaxed from parallel spins. With the two compared states relaxed and with the full k-points, the best other state whose large spins aren't parallel lies 14.9 meV per Mn higher. The gap depends on the magnetic order: on the k-points of the final runs in r²SCAN+U, an order with opposed spins at +14.9 meV per Mn has a gap of about 0.4 eV, where the given order has none. The list leaves out further states, from +38 up.", "The electrons with a U may settle in several states, and this is the lowest that a search found in this cell.", "It is a half-metal, with its gap in the minority spin.", "The crystal comes out as a metal with its U, which suits insulators: a U favours moments, and an order of charges or orbitals that would open a gap can be missed."]}}